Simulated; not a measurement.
{"formula": "LaSiBO5", "space_group": "P3_1", "property": "point defect", "of": {"defect": "Si on B's site"}, "method": {"name": "DD-RSH-CAM supercell at one k-point, with the atoms held where r²SCAN left them after a search in PBEsol, and corrected for its size", "program": "VASP 6.6.1, with our DFT code for the band gap and the permittivities, and pydefect 0.10.1 for the correction"}, "notes": ["Charges from +1 to −1 were calculated, in a supercell of 72 atoms whose images lie 9.6 Å apart. There, at one mean-value k-point, away from Γ, VASP relaxed eleven defect structures with PBEsol, and then, with r²SCAN, the best at each charge that the defect held. A relaxation stops, often at its first step in the second functional, once it is predicted to gain under 4 meV more in the first or 8 meV in the second, and that gain is counted. One that runs out of steps may have up to 50 meV left. The size correction (after Kumagai and Oba) uses a static permittivity of 10.4 to 11.8 by axis.", "Only the nearest neighbours are listed, so longer bonds may be left out.", "In our tests on nine oxides of Zn, Cd or main-group metals, DD-RSH-CAM's gap was always wider than the measured one, by 0.7 eV on average. So this gap may be too wide, and levels may lie nearer one edge or both than is given.", "The remaining notes are on the crystal's structure and ground state.", "The gap in r²SCAN is typically 20 to 30% too narrow, by our tests."], "caution": "Some of these results are doubtful; see the notes after them.", "structure": {"cell": {"a": 6.89, "c": 6.738}, "sites": [["La", "3a", -0.0008, 0.4093, 0], ["Si", "3a", -0.002, 0.4135, 0.5016], ["B", "3a", 0.1011, 0.1133, 0.3123], ["O", "3a", -0.0513, 0.9476, 0.4518], ["O", "3a", 0.1348, 0.6068, 0.6611], ["O", "3a", 0.1532, 0.3465, 0.361], ["O", "3a", 0.3324, 0.1414, 0.3137], ["O", "3a", 0.5458, 0.3987, 0.6716]], "relaxed_in": "r²SCAN", "starting_structure": "a measured one from the Crystallography Open Database"}, "values": {"host_band_gap_eV": 9.17, "stable_charges": [1, -1], "transition_levels": [{"charges": "+1/-1", "above_valence_band_eV": 6.61, "below_conduction_band_eV": 2.56}]}, "ground_state": {"method": "r²SCAN", "program": "our DFT code", "energy_above_hull_meV_per_atom": 0, "magnetic_order": "none"}, "notes_on_the_results": {"notes": ["VASP then ran DD-RSH-CAM on three of the defect's structures and on the perfect cell, with the atoms held. Those are the states that were stable in r²SCAN or might become so, and the hybrid hasn't tested any other charge. The valence-band top is the perfect cell's highest level, moved by r²SCAN's step from its k-point to the true top, and the gap of 9.2 eV is DD-RSH-CAM's by our DFT code. DD-RSH-CAM's share of exact exchange falls from 100% at short range to 31% at long range, which is the inverse of the crystal's electronic permittivity, and is half way between at 0.3 Å.", "As the Fermi level rises through the gap, the defect's charge goes from +1 to −1. (+1/−1) lies 6.61 eV above the valence-band top and 2.56 eV below the conduction-band bottom. It takes more than one electron at once (negative U), and there the charge 0 lies 0.35 eV higher.", "Counting from the valence-band top, the study from r²SCAN's energies, in HSE06's gap of 7.2 eV, has (+1/−1) at 5.10 eV. That puts (+1/−1) 2.08 eV below HSE06's conduction-band bottom.", "At a charge of +1, it has 4 O at 1.59 to 1.62 Å, where B had 4 O at 1.44 to 1.51 Å. At a charge of −1, it has 4 O at 1.71 to 1.98 Å, where B had 4 O at 1.44 to 1.51 Å, and lies 0.5 Å off the site, and 2 O atoms have moved 0.6 to 0.8 Å away from the defect's site.", "Much of the conduction-band bottom lies on La, whose 4f levels r²SCAN misplaces, so the defect's levels are less sure than usual.", "The remaining notes are on the crystal's structure and ground state.", "The crystal's relaxation moved far from the starting structure."], "on_the_method": {"known_error": "This sort of defect wasn't checked systematically, but donors' levels deeper than 0.1 eV were 0.4 eV from measured ones on average, and anion vacancies' 0.2 eV."}}, "run_times": {"this_property": ["Our DFT code, r²SCAN DFPT permittivity and Born charges with their ground state (24 atoms, 4×4×4 k-mesh, further k-points of its own for the field's response): 15 s on 16 vCPUs (AMD EPYC).", "Our DFT code, RPA@r²SCAN dielectric matrix at one q-point with its ground state (24 atoms, 3 k-points, 1,155 empty bands, 150 eV screening cutoff): 43 s on 16 vCPUs (AMD EPYC).", "Our DFT code, DD-RSH-CAM single point (24 atoms, 18 k-points): 2.1 min on 16 vCPUs (AMD EPYC 7R43).", "Our DFT code, DD-RSH-CAM's screened stand-in single point with band energies (24 atoms, 18 k-points, bands at 6 k-points): 82 s on 16 vCPUs (Intel Xeon 6975P-C).", "Our DFT code, r²SCAN single point (24 atoms, 4×4×4 k-mesh): 14 s on 4 vCPUs (AMD EPYC).", "Our DFT code, HSE06 single point with band energies (24 atoms, 18 k-points, bands at 6 k-points): 1.7 min on 16 vCPUs (AMD EPYC).", "Our DFT code, r²SCAN single point with band energies (24 atoms, 81 k-points, bands at 4 k-points): 20 s on 4 vCPUs (AMD EPYC).", "Our DFT code, r²SCAN DFPT Γ-point phonons, permittivity and Born charges with their ground state (24 atoms, 4×4×4 k-mesh, further k-points of its own for the field's response): 64 s on 16 vCPUs (AMD EPYC).", "pydefect, finite-size charge corrections, 12 runs: 2 to 3 s each on 4 vCPUs, summing to 31 s.", "Its runs, timed or not, include those on the perfect crystal, and the semilocal search for the defect's structures."]}}